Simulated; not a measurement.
{"formula": "BaAuSb", "space_group": "I4_1md", "property": "Mössbauer parameters", "of": {"nucleus": "197Au"}, "method": {"name": "r²SCAN+rVV10", "program": "dft", "known_error": "Those of linear gold(I) were 11 to 38% too small, and those of square-planar gold(III) up to 1.9 mm/s off, most of all where the measured one is near zero."}, "notes": ["Spin–orbit coupling is left out, which can move the gradients at and beside Au and Sb. In our tests it moved some heavy elements' by next to nothing, and Bi's in Bi₂Se₃ by over half.", "The line was fitted to shifts from −1.47 to +2.45 mm/s, so one outside that range may be further off."], "caution": "The crystal's structure or ground state is in some doubt; see the notes after the results.", "structure": {"cell": {"a": 4.732, "c": 16.462}, "sites": [["Ba", "4a", 0, 0, 0], ["Au", "4a", 0, 0, 0.4159], ["Sb", "4a", 0, 0, 0.5832]], "relaxed_in": "r²SCAN+rVV10", "starting_structure": "a calculated one from the Alexandria database"}, "values": {"sites": {"Au": {"isomer_shift_mm_per_s": null, "quadrupole_splitting_mm_per_s": 4.95, "Vzz_1e21_V_per_m2": 46.7, "asymmetry": 0.0, "Vzz_axis": "at right angles to c"}}}, "ground_state": {"method": "r²SCAN+rVV10", "program": "dft", "energy_above_hull_meV_per_atom": 47, "magnetic_order": "none"}, "notes_on_the_results": {"notes": ["The parameters are for atoms at rest. Velocities are for the γ ray of 77.3 keV. The splitting has the sign of eQVzz, for the ground level's tabulated quadrupole moment Q of +547 mb (Stone, IAEA, INDC(NDS)-0833, 2021).", "At Au the isomer shift comes out as +2.90 mm/s.", "By Löwdin's projections in the DFT code, Au's d orbitals hold 9.70 electrons, and dxy + dx²−y² − (dxz + dyz)/2 − dz² is −0.02, with z along the axis of Vzz. These counts move charge from anions to cations, so they compare only between sites with like neighbours, and to about 0.03 electron. A positive imbalance makes Vzz more positive, but uneven p orbitals, which aren't counted, often outweigh it.", "The isomer shift is against a source in Pt, from the density at the nucleus by a straight line that is fitted to the measured shifts of 12 sites. It misses those by nearly a fifth of their range, so the shift isn't given as a value.", "The remaining notes are on the crystal's structure and ground state.", "The crystal lies 47 meV per atom above another structure of this formula, a measured one (COD 2200818) in space group P6_3/mmc.", "The ground state's bands, in r²SCAN+rVV10, touch or overlap only slightly, and that functional can close a real gap."]}, "run_times": {"this_property": ["r²SCAN+rVV10 single point with electric field gradients (6 atoms, 2,304 k-points): 74 s on 4 vCPUs (Intel Xeon).", "r²SCAN+rVV10 single point with electric field gradients on a coarser k-mesh as a check (6 atoms, 1,125 k-points): 34 s on 4 vCPUs (Intel Xeon).", "r²SCAN+rVV10 single point (6 atoms, 512 k-points): 44 s on 4 vCPUs (Intel Xeon).", "Together these used 10 vCPU-minutes."]}}